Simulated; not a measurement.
{"formula": "TlGaSb2O8", "space_group": "Cmmm", "property": "refractive index and optical absorption", "method": {"name": "r²SCAN by independent particles, moved to HSE06's gap, without excitons, local fields, phonons or spin–orbit coupling", "program": "dft", "known_error": "In our tests on 54 crystals with direct gaps over 1.2 eV, it missed the refractive index measured below the gap by 3% on average, while Abbe numbers were about a quarter too high, and absorption near the edge was often only half the measured."}, "notes": ["The onsets share the error of HSE06's gap. In our tests on 31 oxides and halides of Zn, Cd, Ga, In, Ge, Sn or Sb, HSE06's gap was nearly always narrower than the measured one, by 0.55 eV on average."], "caution": "Some of these results are doubtful; see the notes after them.", "structure": {"cell": {"a": 6.543, "b": 6.957, "c": 6.303}, "sites": [["Tl", "2a", 0, 0, 0], ["Ga", "2d", 0, 0, 0.5], ["Sb", "4l", 0, 0.5, 0.2575], ["O", "4i", 0, 0.3247, 0], ["O", "4j", 0, 0.3082, 0.5], ["O", "8o", 0.2015, 0, 0.2739]], "relaxed_in": "r²SCAN", "starting_structure": "a calculated one from the Alexandria database"}, "values": {"refractive_index_at_long_wavelengths": 2.03, "electronic_permittivity": 4.14, "refractive_index_at_589_nm": 2.1, "refractive_index_at_589_nm_by_polarisation": {"along a": 2.1, "along b": 2.06, "along c": 2.15}, "birefringence_at_long_wavelengths": 0.11, "birefringence_at_589_nm": 0.094, "abbe_number": null, "onset_of_direct_absorption_at_1_per_μm_eV": 2.9, "onset_above_band_gap_eV": 0.79, "onset_of_direct_absorption_at_10_per_μm_eV": 4.0, "direct_absorption_at_589_nm_per_μm": 0, "efficiency_of_an_ideal_solar_cell_0.5_μm_thick_by_direct_absorption_percent": 5.9}, "ground_state": {"method": "r²SCAN", "program": "dft", "energy_above_hull_meV_per_atom": 50, "magnetic_order": "none"}, "notes_on_the_results": {"notes": ["Every transition is moved up by 1.08 eV, which makes the least direct gap 2.13 eV, as in HSE06. That is also its band gap, to within 0.02 eV.", "The transition across r²SCAN's least direct gap, at Γ, is forbidden or nearly so: its Kane energy 2|p|²/m is under 0.01 eV. The first transition at that point whose mean Kane energy is 1 eV or more lies 0.77 eV higher.", "Direct absorption that is under 1 per μm, but can still matter in a thick piece, begins at the least direct gap of 2.13 eV.", "Some polarisation reaches 1 per μm at 2.82 eV, and at 3.25 eV all of them do, a spread of 0.43 eV. By axis, it is first reached at 2.82 eV along a, 2.91 eV along b and 3.25 eV along c.", "Up to 9 eV, the mean ε₂, smoothed by 0.1 eV, has a peak of 3.4 at 7.7 eV.", "The mean index rises by 0.0722 from 656 to 486 nm, for an Abbe number of 15.3, which doesn't count, since the crystal absorbs at or near those wavelengths.", "Sunlight (AM1.5G) offers 12.2 mA/cm² above the band gap of 2.12 eV, of which a film 500 nm thick on a mirror, with no reflection at its front, absorbs 3.6. With only the radiative loss of a perfect absorber with that gap, a film's efficiency would be 5.9%. That is as uncertain as the absorption near the edge.", "The shift exceeds the gap that it corrects, so the strength of the absorption near the edge is uncertain. If p, d or f levels of Tl and Sb form a band edge, spin–orbit coupling mixes them, which can brighten a weak or forbidden transition, though not one that parity forbids, and can shrink the spread between polarisations.", "The remaining notes are on the crystal's structure and ground state.", "At its size, the gap in r²SCAN is typically 20 to 40% too narrow, by our tests, and can be under half the real one."]}, "run_times": {"this_property": ["HSE06 single point with band energies (12 atoms, 108 k-points, bands at 4 k-points): 33 s on 16 vCPUs (Intel Xeon).", "r²SCAN single point with independent-particle optics (12 atoms, 108 k-points, 86 bands, k·p interpolation between the k-points): 40 s on 4 vCPUs (Intel Xeon).", "r²SCAN single point with independent-particle optics (12 atoms, 108 k-points, 1 k-point for the optics, 16 empty bands): 13 s on 4 vCPUs (Intel Xeon).", "Together these used 12 vCPU-minutes."]}}